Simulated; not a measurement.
{"formula": "CaIn2S4", "space_group": "Cccm", "property": "point defect", "of": {"defect": "In vacancy"}, "method": {"name": "r²SCAN supercell at one k-point, searched from several starting structures in PBEsol, corrected for its size, and set against HSE06's band edges", "program": "VASP 6.6.1, with our DFT code for the band edges and the permittivity, and pydefect 0.10.1 for the correction", "known_error": "This sort of defect wasn't checked systematically, but donors' levels deeper than 0.1 eV were 0.4 eV from measured ones on average, and anion vacancies' 0.6 eV, and localised holes were up to 0.8 eV too deep; formation energies were 0.5 eV off for Schottky and Frenkel pairs, nearly all in halides, and a like calculation of neutral oxygen vacancies was 0.8 eV off."}, "notes": ["Charges from +3 to −3 were calculated, in a supercell of 56 atoms whose images lie 12.1 Å apart. There, at one mean-value k-point, away from Γ, VASP relaxed 46 defect structures with PBEsol, and then, with r²SCAN, the best at each charge that the defect held. A relaxation stops, often at its first step in the second functional, once it is predicted to gain under 4 meV more in the first or 8 meV in the second, and that gain is counted. One that runs out of steps may have up to 50 meV left. The size correction (after Kumagai and Oba) uses a static permittivity of 10.2 to 14.9 by axis.", "The remaining notes are on the crystal's structure and ground state.", "The gap in r²SCAN is typically 20 to 30% too narrow, by our tests."], "caution": "Some of these results are doubtful; see the notes after them.", "structure": {"cell": {"a": 6.544, "b": 10.208, "c": 10.259}, "sites": [["Ca", "4a", 0, 0, 0.25], ["In", "8l", 0.0036, 0.2813, 0], ["S", "8k", 0.25, 0.25, 0.1818], ["S", "8l", 0.2117, 0.9292, 0]], "relaxed_in": "r²SCAN", "starting_structure": "a calculated one from the Open Quantum Materials Database"}, "values": {"host_band_gap_eV": 3.11, "stable_charges": [3, 2, 1, -1, -2, -3], "transition_levels": [{"charges": "+3/+2", "above_valence_band_eV": 0.29, "below_conduction_band_eV": 2.82}, {"charges": "+2/+1", "above_valence_band_eV": 0.86, "below_conduction_band_eV": 2.24}, {"charges": "+1/-1", "above_valence_band_eV": 1.5, "below_conduction_band_eV": 1.61}, {"charges": "-1/-2", "above_valence_band_eV": 1.52, "below_conduction_band_eV": 1.58}, {"charges": "-2/-3", "above_valence_band_eV": 1.72, "below_conduction_band_eV": 1.39, "kind": "hole localised at the defect"}], "formation_energy_with_fermi_level_at_valence_band_top_eV": {"+3": -0.49, "+2": -0.2, "+1": 0.66, "0": 2.62, "-1": 3.66, "-2": 5.18, "-3": 6.9}, "formation_energy_with_fermi_level_in_mid_gap_eV": 2.07, "growth_for_these_energies": {"favours_the_defect": "most", "chemical_potentials_from_elements_at_0_K_eV": {"In": -1.92}, "in_equilibrium_with": ["the phases into which the crystal would decompose, in its place", "elemental S", "solid In₂S₃ from the Materials Project"]}, "opposite_growth": {"chemical_potentials_from_elements_at_0_K_eV": {"In": -0.38}, "in_equilibrium_with": ["the phases into which the crystal would decompose, in its place", "solid In₂S₃ from the Materials Project", "solid InS from the Materials Project"], "adds_to_formation_energy_eV": 1.54}, "unpaired_electrons": {"+3": 0, "+2": 1, "+1": 0, "-1": 0, "-2": 1, "-3": 0}, "capture_of_a_carrier": {"charge_before": -2, "captures": "electron", "zero_phonon_line_eV": 1.39, "relaxation_energy_eV": 0.63, "mean_phonon_energy_meV": 21, "huang_rhys_factor": 30.0, "classical_barrier_to_nonradiative_capture_eV": 0.23, "emission_peak_if_radiative_eV": 0.76, "emission_width_at_300_K_eV": 0.44}}, "ground_state": {"method": "r²SCAN", "program": "our DFT code", "energy_above_hull_meV_per_atom": 41, "magnetic_order": "none"}, "notes_on_the_results": {"notes": ["Aligned by the mean electrostatic potential, HSE06's valence-band top lies 0.39 eV below r²SCAN's, and its conduction-band bottom 0.09 eV above r²SCAN's, whose gap is 2.63 eV with the supercell's settings. Unless it is said below, a deep level stays put while those edges move, so its depth changes by that edge's shift.", "The level (+1/−1) takes more than one electron at once (negative U), and there the charge 0 lies 0.46 eV higher. At the level (−2/−3) the hole is localised on a single S (one with 2 Ca and 1 In neighbours). Its energy is taken from the orbital that it empties, in the distorted cell with that orbital filled, since r²SCAN would spread it out, and moves with the valence-band top from r²SCAN to HSE06.", "At a charge of −3, its 4 nearest S (at first 2.43 to 2.57 Å away) move by up to 0.4 Å outwards. At a charge of −1, one S atom nearby moves 1.0 Å towards the site, and then has 1 S at 2.15 Å and 1 In at 2.46 Å, while 2 other S atoms move 0.5 to 0.9 Å. At a charge of +1, one S atom nearby moves 2.1 Å, into the empty site, and then has 2 S at 2.04 to 2.10 Å. At a charge of +2, with one unpaired electron and 72% of the atoms' spin on two S, one S atom nearby moves 2.6 Å, into the empty site, and then has 2 S at 2.03 Å. At a charge of +3, one S atom nearby moves 2.6 Å, into the empty site, and then has 3 S at 2.05 to 2.16 Å. At a charge of −2 the defect has the localised hole. 75% of its orbital is on one S. The S's bond to In, of 2.42 Å, lengthens by 0.06 Å, and its 2 bonds to Ca, of 2.91 to 2.96 Å, lengthen by between 0.15 and 0.29 Å. The S moves 0.24 Å out of the plane of those three.", "These energies put the crystal 41 meV per atom above its competing phases of other formulas, so it is taken as level with them, which narrows the chemical potentials' range or fixes them.", "At a charge of −2 the defect can capture an electron from the conduction-band bottom, which frees 1.39 eV. The atoms then move, by 5.1 amu^½ Å in mass-weighted distance, and give 0.63 eV to phonons, so the emission peaks at 0.76 eV. Of that relaxation, 0.22 eV is the correction for the cell's size, mostly for the ions' polarisation beyond it. The motion and its forces are only those within the cell. By the forces that set off that motion, the phonons' mean energy is 21 meV, and so the Huang–Rhys factor is 30. That makes the band 0.27 eV wide at half its height in the cold, and 0.44 eV at 300 K. The two states' parabolas cross 0.23 eV up, which is the classical barrier to capture without light. Any error in HSE06's gap passes into these energies. Stiff modes rule the phonons' mean energy, so the Huang–Rhys factor is a lower bound. In our tests in GaN, this method's emission peaks were 0.15 to 0.9 eV too low.", "At a charge of +3 at least one starting structure didn't settle, or rearranged the whole cell, and is left out. At a charge of −1 or above, the vacancy's holes can bond the anions around it in many ways. So further starting structures brought those anions together, or moved one towards the empty site. The most promising new structures, if any, were also relaxed in r²SCAN, and count where it finds them clearly lower. A still lower one isn't ruled out. That near the valence-band top, and at so high a charge, (+3/+2) may not lie in the gap at all, given the error of the correction for the cell's size.", "With the Fermi level less than 0.16 eV above the valence-band top, or less than 0.81 eV below the conduction-band bottom, its energy is below zero, so it would form until it had pushed the Fermi level back.", "The size correction reaches 1.9 eV, so the energy at a charge of −3 is less sure. The level (+3/+2) lies inside r²SCAN's own valence band, and would leave the gap if it moved with that edge to HSE06's. The charge −2 is stable by only 0.10 eV, which is within this method's error, so it may not be stable at all. At a charge of +3 it has in effect become S on In's site beside a vacancy of S. No barrier to that change was calculated, so a plain vacancy may persist, with other levels. Only the nearest neighbours are listed, so longer bonds may be left out. HSE06 often makes so wide a gap too narrow, by a few tenths of an eV or, in the widest, by over 2 eV, so levels may lie further from one edge or both than is given, and one just inside the true gap may be missed. The edges' error also passes into the formation energies of charged states, and of those with a shallow or localised carrier."]}, "run_times": {"this_property": ["Our DFT code, r²SCAN single point (14 atoms, 32 k-points): 16 s on 4 vCPUs (Intel Xeon).", "Our DFT code, HSE06 single point with band energies (14 atoms, 32 k-points, bands at 4 k-points): 4.3 min on 16 vCPUs (Intel Xeon).", "Our DFT code, r²SCAN single point with band energies (14 atoms, 75 k-points, bands at 4 k-points): 28 s on 4 vCPUs (Intel Xeon).", "Our DFT code, r²SCAN DFPT Γ-point phonons, permittivity and Born charges with their ground state (14 atoms, 48 k-points, further k-points of its own for the field's response): 32 s on 16 vCPUs (AMD EPYC).", "pydefect, finite-size charge corrections, 60 runs: 2 to 3 s each on 4 vCPUs, summing to 2.1 min.", "Its runs, timed or not, include those on the perfect crystal, and any on an element, but not those behind its hull of competing phases."]}}